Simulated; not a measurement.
{"formula": "Ag14AuSn", "space_group": "Amm2", "property": "Mössbauer parameters", "of": {"nucleus": "119Sn"}, "method": {"name": "r²SCAN", "program": "dft", "known_error": "In our tests its isomer shifts missed 27 measured ones by 0.12 mm/s on average, and its splittings were typically a quarter off, and too large for tin(II)."}, "notes": ["The parameters are for atoms at rest. Velocities are for the γ ray of 23.87 keV.", "The isomer shift is against CaSnO₃ or SnO₂, from the density at the nucleus by a straight line that is fitted to the measured shifts of 27 sites. How well it ranks similar crystals hasn't been tested.", "Spin–orbit coupling is left out, which can move the gradients at and beside Au and Sn. In our tests it moved some heavy elements' by next to nothing, and Bi's in Bi₂Se₃ by over half."], "caution": "Some of these results are doubtful; see the notes after them.", "values": {"sites": {"Sn": {"isomer_shift_mm_per_s": 2.01, "quadrupole_splitting_mm_per_s": null}}}, "structure": {"cell": {"a": 9.588, "b": 5.84, "c": 10.095}, "sites": [["Ag", "2a", 0, 0, -0.0004], ["Ag", "2a", 0, 0, 0.5], ["Ag", "4c", 0.2452, 0, 0.1652], ["Ag", "4c", 0.248, 0, 0.6666], ["Ag", "4d", 0, 0.2502, 0.2495], ["Ag", "4e", 0.5, 0.2495, 0.0817], ["Ag", "8f", 0.2454, 0.2486, 0.9173], ["Au", "2b", 0.5, 0, 0.8323], ["Sn", "2b", 0.5, 0, 0.3308]], "relaxed_in": "r²SCAN", "starting_structure": "a calculated one from the Alexandria database"}, "ground_state": {"method": "r²SCAN", "program": "dft", "energy_above_hull_meV_per_atom": 13, "magnetic_order": "none"}, "notes_on_the_results": {"notes": ["At Sn the quadrupole splitting comes out as 0.28 mm/s in size. That isn't given as a value, since a coarser mesh of k-points changes it by 0.09 mm/s."]}, "run_times": {"this_property": ["r²SCAN single point with electric field gradients, 2 runs (16 atoms): 26 s (336 k-points) and 49 s (847 k-points) on 16 vCPUs (AMD EPYC)."]}}